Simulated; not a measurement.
{"formula": "Ca6As2PS", "space_group": "P2_1/c", "property": "Bader charges", "method": {"name": "r²SCAN+rVV10, with Bader's analysis of the density", "program": "our DFT code", "known_error": "In our tests on over 100 crystals, our DFT code's and VASP's mean charges of an element differed by 0.01 e in the median, and by about 0.3 e at most, in perchlorates, where our DFT code's match a calculation with all the electrons."}, "notes": ["A Bader charge is not an oxidation state: in a salt it's usually smaller, and in an alloy it also counts how the atoms share the space.", "Our own script averages the atoms' charges, and gives any maximum of the density on a bond between two like atoms of a non-metal or metalloid to those atoms.", "Electrons between the atoms, as in an electride, count as an atom's unless the density has a maximum there."], "caution": "The crystal's structure or ground state is in some doubt; see the notes after the results.", "values": {"mean_charges_e": {"Ca": 1.39, "As": -2.22, "P": -2.21, "S": -1.69}, "mean_basin_volumes_Å3": {"Ca": 15.9, "As": 49.9, "P": 41.4, "S": 35.8}}, "structure": {"cell": {"a": 6.965, "b": 7.724, "c": 12.263, "beta": 124.3}, "sites": [["Ca", "4e", 0.0998, 0.0635, 0.2491], ["Ca", "4e", 0.25, 0.6899, 0.0717], ["Ca", "4e", 0.3932, 0.1854, 0.073], ["As", "4e", 0.2878, 0.0935, 0.7482], ["P", "2a", 0, 0, 0], ["S", "2d", 0.5, 0, 0.5]], "relaxed_in": "r²SCAN+rVV10", "starting_structure": "a calculated one from the Alexandria database"}, "ground_state": {"method": "r²SCAN+rVV10", "program": "our DFT code", "energy_above_hull_meV_per_atom": 110, "magnetic_order": "ferromagnetic", "kind_of_order_is_decided_in_this_method": false}, "notes_on_the_results": {"notes": ["The remaining notes are on the crystal's structure and ground state.", "DFT often gives a metal weak moments that the real one lacks, so this one's may not be real.", "The ground state's bands, in r²SCAN+rVV10, touch or overlap only slightly, and that functional can close a real gap."]}, "run_times": {"this_property": ["Our DFT code, r²SCAN+rVV10 single point with Bader charges (20 atoms, 168 k-points, spin-polarised): 2.2 min on 16 vCPUs (Intel Xeon)."]}}